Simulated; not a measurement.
{"fragment": "chain-C6", "formula": "C6", "abbreviations": {"chain-C6": "a chain of bare carbon atoms, C6"}, "face": "Ru(0001)", "about": "Part of a survey of atoms and small clusters of C, B, Si and P, some with N or O, which a precursor or co-reactant might leave in the thermal atomic layer deposition of Ru on itself. The slab was cut from the crystal at rev-vdW-DF2's lattice (a = 2.711, c = 4.276 Å), and is 6.4 Å thick, with its lowest 50% of atoms held. In rev-vdW-DF2's tests of this slab with Cl, CO and an adatom, a finer k-mesh than the energies' moved an energy of adsorption by up to 0.01 eV (0.5%), a wider cell (where the site was the same) by 0.01 eV (0.6%), and more held layers by 0.07 eV (3.3%), where the percentages are of those energies' mean size.", "method": "Plane-wave PAW DFT. rev-vdW-DF2 made the structures and vibrations, from starts that learned potentials proposed, and r²SCAN+rVV10, optB88-vdW and RPBE are single points on those structures. optB88-vdW is close kin to rev-vdW-DF2, so their agreement shows little, and RPBE has no dispersion, so it binds large fragments too weakly. A star marks what is adsorbed. Each fragment is alone in its cell on a clean face, where a film that grows is crowded and rough. Energies are electronic, with no zero-point energy unless they say so. The slab is Ru64, with its lowest 32 atoms held, in a cell of 1.02 nm² by 22.5 Å, with a dipole correction. Its k-mesh is 2×2 shifted for structures and 3×3 shifted for energies, which are extrapolated from a Gaussian smearing of 0.2 eV. Each energy had a search for lower electronic states. rev-vdW-DF2's also tested for a magnet, and the other methods have spin only where it found one. Free molecules and solids were relaxed in rev-vdW-DF2 too, in cells and meshes of their own, and each method has one cutoff for them and the slab. Atoms count as bonded within 1.22 times the sum of their covalent radii plus 0.1 Å, and hollows of different stacking aren't told apart. Wavenumbers are with the slab held still, so by the reduced mass the stretch of a bond to one of its atoms is too low, by up to about half where that atom is much the lighter.", "search": "The learned potential PET-MAD relaxed 112 starts, which were made by docking it at random sites. It then tried 96 changes to the lowest. Another learned potential relaxed 144 more starts. DFT relaxed 5 of the proposed structures.", "known_errors": ["Against 9 binding energies of H, O and small molecules on Ru, Rh and Ir, derived from measurements, the mean absolute error was 0.33 eV (29% of the mean size) in rev-vdW-DF2, 0.49 (43%) in r²SCAN+rVV10, 0.33 (29%) in optB88-vdW and 0.29 (25%) in RPBE. In rev-vdW-DF2, all of them were too strong. RPBE's error is mostly that of NH₃ and two alkanes, which it binds too weakly or not at all. In rev-vdW-DF2, 7 differences between them of over 0.2 eV (0.61 on average) were 25% off, and 100% had the right sign. So rev-vdW-DF2 missed our pass mark (0.2 eV and 25%, with differences under 50% off and 85% right in sign). Trends between faces are barely tested. No measured case had a halogen, a precursor or a large ligand, or was on Mo or a compound.", "No measured case had B, Si, P, a bare cluster or a C–C scission, and the error in an energy of formation grows with each atom.", "A random 75 early fragments were searched again, about three times as hard and from another seed. In rev-vdW-DF2 that found a state over 0.1 eV lower (3% of a mean formation energy) in 6 of them, by at most 0.8 eV. The larger ones among them had had about 50 to 65 starts on PET-MAD, where later ones have 112."], "first_starts_that_became_something_else_on_PET-MAD": {"ring-C6*": 2}, "formation_energy_eV": {"reaction": "6 CH4(g) → chain-C6* + 12 H2(g)", "rev-vdW-DF2": 9.03, "r²SCAN+rVV10": 9.84, "optB88-vdW": 9.26, "RPBE": 11.02, "range": "1.99 eV, 20% of their mean size (0.81 eV without RPBE)", "signs": "agree"}, "formation_energy_per_atom_eV": {"rev-vdW-DF2": 1.5, "r²SCAN+rVV10": 1.64, "optB88-vdW": 1.54, "RPBE": 1.84}, "in_rev-vdW-DF2": {"bonded": "C to 3 Ru (×2); C to 2 Ru (×4)", "bonds_to_the_slab_Å": {"C1–Ru(s)": [1.91, 2.18, 2.3], "C2–Ru(s)": [2.18, 2.3], "C3–Ru(s)": [2.19, 2.27], "C4–Ru(s)": [2.18, 2.27], "C5–Ru(s)": [2.18, 2.3], "C6–Ru(s)": [1.91, 2.18, 2.3]}, "own_bonds_Å": {"C1–C2": 1.34, "C2–C3": 1.36, "C3–C4": 1.32, "C4–C5": 1.36, "C5–C6": 1.35}, "bader_charge_e": -1.47, "bader_charges_e": {"C1": -0.36, "C2": -0.17, "C3": -0.21, "C4": -0.21, "C5": -0.17, "C6": -0.36}, "work_function_eV": {"clean": 5.3, "with_it": 5.11}, "d_band_centre_of_the_bonded_atoms_when_clean_eV": -1.46, "largest_move_of_a_slab_atom_Å": 0.13, "wavenumbers_cm-1": "148 195 201 238 240 263 264 308 317 372 374 484 505 713 1152 1441 1587 1849", "poses_and_their_eV_above_it_on_the_structures_mesh": [["C to 3 Ru (×2); C to 2 Ru (×4)", 0.0], ["C to 3 Ru (×2); C to 2 Ru (×2); C to 1 Ru (×2)", 0.08], ["C to 3 Ru (×2); C to 2 Ru (×2); C to 1 Ru (×2)", 0.11], ["C to 3 Ru (×2); C to 1 Ru (×2)", 0.4]], "structure_Å": "C1 0.00 0.00 1.43; C2 -0.01 -1.28 1.85; C3 -0.85 -2.35 1.82; C4 -1.52 -3.49 1.82; C5 -2.02 -4.75 1.85; C6 -3.12 -5.40 1.43; Ru(s) -1.53 -1.13 0.13; Ru(s) 1.27 -1.17 0.09; Ru(s) -0.18 1.30 0.04; Ru(s) -0.13 -3.53 0.02; Ru(s) -2.90 -3.51 0.13; Ru(s) -1.47 -5.91 0.09; Ru(s) -4.33 -5.89 0.04"}, "run_times": ["a search for a fragment's poses with the learned potential PET-MAD (70 atoms): 599 s on 16 vCPUs (Intel Xeon).", "relaxations with a learned potential, and not DFT (70 atoms): 16 s on one shared H100.", "rev-vdW-DF2 relaxation of a slab, 6 runs (64 to 70 atoms): 29 to 112 s each on 16 vCPUs (AMD EPYC, Intel Xeon).", "rev-vdW-DF2 single point on a slab, with a search for lower electronic states, 4 runs (64 to 70 atoms): 16 to 722 s each on 16 vCPUs (AMD EPYC, Intel Xeon).", "r²SCAN+rVV10 single point on a slab, with a search for lower electronic states, 2 runs (64 to 70 atoms): 130 to 134 s each on 16 vCPUs (AMD EPYC).", "optB88-vdW single point on a slab, with a search for lower electronic states, 2 runs (64 to 70 atoms): 32 to 184 s each on 16 vCPUs (AMD EPYC, Intel Xeon).", "RPBE single point on a slab, with a search for lower electronic states, 2 runs (64 to 70 atoms): 24 to 34 s each on 16 vCPUs (AMD EPYC).", "rev-vdW-DF2 force constants of an adsorbate by finite differences in the DFT code (70 atoms): 675 s on 16 vCPUs (AMD EPYC)."]}